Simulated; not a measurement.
{"formula": "Ta2Ru5Ge", "space_group": "Pbam", "property": "plasma frequency and Fermi velocity", "method": {"name": "r²SCAN", "program": "The DFT code and BoltzTraP2 26.3.1", "known_error": "In our tests on 28 metals, its plasma frequencies missed the measured ones by 13% in the median and were mostly too high, most of all in the magnets Fe and FeSn, at 1.7 and 2.6 times the measured."}, "notes": ["BoltzTraP2 interpolated the bands from 1035 irreducible k-points. The sums over the Fermi surface are at 300 K, without spin–orbit coupling. The plasma frequency is Drude's, unscreened. All electrons are taken to have one mean free path λ, which isn't calculated. Correlations that make electrons heavier are left out."], "values": {"plasma_frequency_eV": 3.17, "rms_fermi_velocity_1e5_m_per_s": 3.31, "resistivity_times_mean_free_path_1e-16_ohm_m2": 17.3, "lowest_plasma_frequency_eV": 2.41, "highest_plasma_frequency_eV": 3.74, "resistivity_times_mean_free_path_along_best_axis_1e-16_ohm_m2": 11.4, "resistivity_times_mean_free_path_along_worst_axis_1e-16_ohm_m2": 30.8}, "structure": {"cell": {"a": 5.392, "b": 10.498, "c": 4.103}, "sites": [["Ta", "4g", 0.1658, 0.14, 0], ["Ru", "2b", 0, 0, 0.5], ["Ru", "4g", 0.1805, 0.3911, 0], ["Ru", "4h", 0.0922, 0.7443, 0.5], ["Ge", "2d", 0, 0.5, 0.5]], "relaxed_in": "r²SCAN", "starting_structure": "a calculated one from the Alexandria database"}, "ground_state": {"method": "r²SCAN", "program": "dft", "energy_above_hull_meV_per_atom": 0, "magnetic_order": "none"}, "notes_on_the_results": {"notes": ["The plasma frequency is 3.74 eV along c, 3.20 along a and 2.41 along b, with a root mean square of 3.17. On their own k-mesh, these sums have 0.51 states per eV and atom at the Fermi level.", "The resistivity times λ is 11.4 × 10⁻¹⁶ Ω m² along c, 18.9 along a and 30.8 along b, with a harmonic mean of 17.3."]}, "run_times": {"this_property": ["r²SCAN single point with band energies, 8 runs (16 atoms, 192 k-points): from 26 s (bands at 165 k-points) to 59 s (bands at 320 k-points) on 16 vCPUs (Intel Xeon), summing to 6.0 min.", "BoltzTraP2, band interpolation and Boltzmann transport, 4 runs (16 atoms): from 4 s (12 bands, 64 irreducible k-points) to 13 s (12 bands, 1,035 irreducible k-points) on 4 vCPUs (Intel Xeon), summing to 26 s.", "Together these used 98 vCPU-minutes."]}}